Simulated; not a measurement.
{"formula": "BaAuAl3", "space_group": "I4mm", "property": "relaxed structure and formation energy", "method": {"name": "r²SCAN", "program": "our DFT code", "known_error": "On alloys and other crystals with few anions or none in our tests, it missed measured formation enthalpies by 0.05 eV per atom and volumes by 1.5% on average. Its competing phases and elements may have used any of our builds. Put on one zero, their energies agreed within 0.13 meV per atom in nine of ten, but about one magnetic run in fifty ended in another state."}, "notes": ["A learned potential took the relaxation's first steps, and DFT finished it. No distortion of lower symmetry was looked for, except any that an order of spins or orbitals brings, so the crystal may be unstable against one.", "The values with spin–orbit coupling rest on a further run, with no atom moved. All the others leave it out. In our tests on six compounds, our DFT code and VASP differed by 0.01 eV per atom on average in the coupling's effect on the formation energy.", "The hull is built from a list of measured and predicted phases of these elements, in the same method. Most of those were relaxed by a learned potential and then loosely by DFT, which in a few left the potential's cell as it was.", "In our tests the cohesive energies of 22 transition metals missed by 0.4 eV per atom on average, and a compound carries its elements' errors in proportion.", "The states at the Fermi level are averaged over about 0.1 eV.", "A label such as Al1 counts that element's sites, in the structure's order.", "The formation energy is relative to bcc Ba, fcc Au and fcc Al.", "Our list of phases has no other structure of this formula, so none was compared."], "values": {"formation_energy_eV_per_atom": -0.498, "energy_above_hull_meV_per_atom": 0, "cohesive_energy_eV_per_atom": 3.75, "band_gap_eV": 0.0, "states_at_fermi_level_per_eV_per_atom": 0.44, "unenhanced_sommerfeld_coefficient_mJ_per_K2_per_mol_of_atoms": 1.04, "density_g_per_cm3": 6.0, "volume_Å3_per_atom": 22.97, "magnetic_order": "none", "formation_energy_with_spin_orbit_eV_per_atom": -0.517, "band_gap_with_spin_orbit_eV": 0.0, "states_at_fermi_level_with_spin_orbit_per_eV_per_atom": 0.44, "dimensions_of_bonding": 3, "is_polar": true, "nearest_neighbours_Å": {"Au–Al": 2.64, "Ba–Al": 3.41}, "neighbours": {"Ba": "12 Al (4 at 3.41, 4 at 3.62 and 4 at 3.63 Å) and 4 Au at 3.50 Å", "Au": "5 Al (4 at 2.64 and 1 at 2.71 Å) and 4 Ba at 3.50 Å", "Al1": "1 Au at 2.71 Å, 4 Al at 2.76 Å and 4 Ba at 3.41 Å", "Al2": "2 Au at 2.64 Å, 6 Al (2 at 2.76 and 4 at 3.18 Å) and 4 Ba (2 at 3.62 and 2 at 3.63 Å) [distorted cuboctahedron]"}, "lowest_mixture_of_other_formulas": [{"formula": "Ba2AuAl7", "space_group": "P4mm", "share_of_atoms": 0.4, "formation_energy_eV_per_atom": -0.391, "structure_is_by_analogy": true}, {"formula": "BaAuAl2", "space_group": "Cmcm", "share_of_atoms": 0.32, "formation_energy_eV_per_atom": -0.573, "structure_is_from": "Alexandria"}, {"formula": "BaAu2Al4", "space_group": "Pnma", "share_of_atoms": 0.28, "formation_energy_eV_per_atom": -0.553, "structure_is_from": "Alexandria"}], "energy_above_that_mixture_meV_per_atom": -3}, "structure": {"cell": {"a": 4.497, "c": 11.357}, "sites": [["Ba", "2a", 0, 0, 0], ["Au", "2a", 0, 0, 0.3706], ["Al", "2a", 0, 0, 0.6089], ["Al", "4b", 0, 0.5, 0.2494]], "relaxed_in": "r²SCAN", "before_relaxation": {"source": "a calculated one from the Open Quantum Materials Database", "space_group": "I4mm", "cell": {"a": 4.538, "c": 11.307}, "sites": [["Ba", "2a", 0, 0, 0], ["Au", "2a", 0, 0, 0.368], ["Al", "2a", 0, 0, 0.6066], ["Al", "4b", 0, 0.5, 0.2476]]}}, "notes_on_the_results": {"notes": ["The relaxed crystal is itself among the listed phases, one built by analogy with a form of CaAuAl₃.", "No moments survive from a start with parallel spins. The first, coarse run had moments, which died in the relaxation."]}, "run_times": {"relaxation_and_ground_state": ["The learned potential PET-MAD, first guess at the structure, which DFT may not use (5 atoms): 13 s on 4 vCPUs (AMD EPYC).", "Our DFT code, r²SCAN single point, 4 runs (5 atoms): from 7 s (256 k-points, light settings) to 13 s (864 k-points) on 4 vCPUs (AMD EPYC), summing to 40 s.", "Our DFT code, r²SCAN relaxation, 3 runs (5 atoms, 5 steps): from 9 s (864 k-points) to 10 s (400 k-points, spin-polarised) on 16 vCPUs (AMD EPYC), summing to 29 s.", "Our DFT code, r²SCAN single point with band energies (5 atoms, 400 k-points, bands at 184 k-points): 21 s on 4 vCPUs (AMD EPYC).", "Our DFT code, r²SCAN single point with density of states (5 atoms, 147 k-points, 1,176-point k-mesh for the density of states): 12 s on 4 vCPUs (AMD EPYC).", "Our DFT code, r²SCAN+SOC single point with density of states (5 atoms, 147 k-points, 1,176-point k-mesh for the density of states): 13 s on 16 vCPUs (AMD EPYC).", "Together these used 17 vCPU-minutes."]}}